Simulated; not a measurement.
{"formula": "BaDy2CuO5", "space_group": "Pnma", "property": "magnetic ground state among collinear orders", "method": {"name": "r²SCAN+U (U = 3 eV on Cu)", "program": "our DFT code", "known_error": "It can choose the wrong order, or give one to a crystal that really has none, and on three antiferromagnets of divalent Cu in our tests, r²SCAN with a U made the strongest coupling 1.3 to 1.9 times the measured one. Its competing phases and elements may have used any of our builds. Put on one zero, their energies agreed within 0.13 meV per atom in nine of ten, but about one magnetic run in fifty ended in another state."}, "notes": ["The moments are spins alone, and a site's is that within a sphere whose radius is about 0.4 of its atom's shortest bond.", "A label such as O2 counts that element's sites, in the structure's order.", "Dy is calculated as trivalent, with its 4f electrons held in the core, so their moment and levels are left out. Its PAW file is pslibrary's, regenerated with an added f projector that was set by agreement with VASP.", "In our tests on ten oxides and oxychlorides of divalent Cu, the gap in r²SCAN with a U missed measured ones by 0.4 eV on average, and was from 1.0 too narrow to 0.4 too wide."], "caution": "Some of these results are doubtful; see the notes after them.", "structure": {"cell": {"a": 12.157, "b": 5.659, "c": 7.138}, "sites": [["Ba", "4c", 0.0952, 0.25, 0.0695], ["Dy", "4c", 0.2118, 0.25, 0.6155], ["Dy", "4c", 0.4259, 0.25, 0.8968], ["Cu", "4c", 0.3399, 0.25, 0.2858], ["O", "4c", 0.4, 0.25, 0.5813], ["O", "8d", 0.0676, 0.5067, 0.6642], ["O", "8d", 0.2276, 0.0044, 0.3557]], "relaxed_in": "r²SCAN+U (U = 3 eV on Cu)", "starting_structure": "a measured one from the Crystallography Open Database"}, "values": {"magnetic_order_without_4f_moments": "antiferromagnetic", "kind_of_order_is_decided_in_this_method": true, "net_moment_without_4f_moments_μB_per_formula_unit": 0.0, "site_moments_without_4f_moments_μB": {"Cu": [0.65, -0.65], "O2": [0.08, -0.08], "O3": [0.08, -0.08]}, "list_of_orders": [{"order": "the ground state's order (spins opposed in half of the Cu–Cu pairs at 5.05 Å, all at 5.66 Å, half at 5.70 Å, none at 6.10 Å and all at 7.14 Å)", "energy_meV_per_magnetic_atom": -7.2}, {"order": "spins opposed in half of the Cu–Cu pairs at 5.05 Å, all at 5.66 Å, half at 5.70 Å, none at 6.10 Å and none at 7.14 Å", "energy_meV_per_magnetic_atom": -7.2}, {"order": "spins opposed in none of the Cu–Cu pairs at 5.05 Å, none at 5.66 Å, all at 5.70 Å, all at 6.10 Å and none at 7.14 Å", "energy_meV_per_magnetic_atom": -6.0}, {"order": "spins opposed in all of the Cu–Cu pairs at 5.05 Å, none at 5.66 Å, none at 5.70 Å, all at 6.10 Å and none at 7.14 Å", "energy_meV_per_magnetic_atom": -5.0}, {"order": "parallel spins", "energy_meV_per_magnetic_atom": 0}]}, "ground_state": {"method": "r²SCAN+U", "program": "our DFT code", "energy_above_hull_meV_per_atom": 0}, "notes_on_the_results": {"notes": ["By their coarse meshes of k-points, the list's energies can be several meV off.", "Spins are opposed in half of the Cu–Cu pairs at 5.05 Å and in all at 5.66 Å. The spins form alternating (011) layers, 4.4 Å apart.", "This is the lowest state found from 14 collinear starts. The list's distances and energies, per Cu, are from rougher runs with fewer k-points, on the structure relaxed from parallel spins. With the full k-points, and relaxed only where that promised a gain, this state lies 7.3 meV per Cu below parallel spins. Relaxing this order promised next to no gain, so its structure is the one to which the parallel start relaxed. The list leaves out further states, from −4.7 up.", "The electrons with a U may settle in several states, and this is the lowest that a search found in this cell."]}}